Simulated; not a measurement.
{"formula": "La2CuO4", "space_group": "Cmce", "property": "surface energy and band edges", "of": {"face": "(0 0 1)", "termination": "half a plane of O, with O at 1.08 Å beneath it as cut"}, "method": {"name": "r²SCAN on a slab, with HSE06 for the band edges that are marked so", "program": "dft", "known_error": "Magnets with a gap are untested, and on ten faces of other crystals ionisation energies were on average 0.8 eV too low in r²SCAN and 0.4 eV off in HSE06, and up to 1.7 and 1.1 too low."}, "notes": ["Those differ slightly, which adds to the error of any difference between the runs, and can by itself fail a check.", "The slab was started in the crystal's magnetic order, and no other was tried at the face.", "The band edges are the crystal's own, and leave out the face's states in the gap.", "The moments are sizes, for each element's outermost atoms, however deep those lie. Each is within a sphere whose radius is about 0.4 of its atom's shortest bond, so a change in that bond at the face changes the value by that alone.", "The cut leaves half of one plane on each side, and a face that ends in a whole plane can have very different values.", "The cut breaks 22.9 La–O (2.46 to 3.13 Å) and 5.7 Cu–O (1.91 Å) bonds per nm², for the two new faces together.", "The slab's atoms weren't shaken in DFT, so any distortion that orders the orbitals at the face may have been missed. In our tests with a U on six faces whose ions have a choice of orbitals, shaking lowered two surface energies, by 12 and 23%.", "The slab is bare and stoichiometric. A learned potential (PET-OMat) chose its cut and starting positions, from which r²SCAN relaxed it, with its middle held. A reconstruction may have been missed.", "The remaining notes are on the crystal's structure and ground state.", "A real form can lie above another if it is made at high pressure or temperature. DFT can also misrank two forms, as r²SCAN puts rutile above anatase, and hcp Co above bcc.", "r²SCAN can choose the wrong magnetic order, or give one to a crystal that really has none."], "caution": "Some of these results are doubtful; see the notes after them.", "values": {"surface_energy_J_per_m2": 1.06, "ionisation_energy_eV": 4.56, "electron_affinity_eV": 3.68, "ionisation_energy_hse06_eV": 5.58, "electron_affinity_hse06_eV": 2.31, "gap_at_face_eV": 0.43, "filled_surface_states_above_valence_top_eV": 0.13, "empty_surface_states_below_conduction_bottom_eV": 0.32, "tensile_surface_stress_averaged_over_directions_N_per_m": 1.0, "outer_atoms_move_out_from_slab_middle_A": {"O": -0.29}, "moment_within_spheres_of_topmost_atoms_μB": {"Cu": 0.48}, "their_moment_within_spheres_in_the_crystal_μB": {"Cu": 0.5}}, "structure": {"cell": {"a": 5.324, "b": 13.143, "c": 5.454}, "sites": [["La", "8f", 0, 0.1389, 0.4888], ["Cu", "4a", 0, 0, 0], ["O", "8e", 0.25, 0.4901, 0.25], ["O", "8f", 0, 0.1856, 0.0517]], "relaxed_in": "r²SCAN", "starting_structure": "a measured one from the Crystallography Open Database", "slab": {"atoms": 84, "thickness_A": 16.4, "surface_cell": {"a": 5.32, "b": 13.14, "gamma": 90.0}}}, "ground_state": {"method": "r²SCAN", "program": "dft", "energy_above_hull_meV_per_atom": 25, "magnetic_order": "antiferromagnetic"}, "notes_on_the_results": {"notes": ["The surface stress isn't converged with thickness: a thinner slab gives 0.4 N/m.", "The remaining notes are on the crystal's structure and ground state.", "The crystal lies 25 meV per atom above another structure of this formula, one from the Materials Project in space group I4/mmm.", "Without a U, the gap in r²SCAN of a compound with moments on an open d shell can be several times too narrow."]}, "run_times": {"this_property": ["The learned potential PET-OMat, first guess at the structure, which DFT may not use (14 atoms): 13 s on 4 vCPUs (AMD EPYC).", "The learned potential PET-OMat, screening and relaxations of candidate slabs, 4 runs: from 2.0 min (at most 96 atoms, 1 face) to 3.6 min (at most 96 atoms, 13 faces) on 16 vCPUs, summing to 11 min.", "r²SCAN single point, 14 runs (spin-polarised): from 18 s (14 atoms, 168 k-points) to 4.1 min (70 atoms, 24 k-points, cell with vacuum) on 16 vCPUs (AMD EPYC), summing to 24 min.", "r²SCAN relaxation in a fixed cell, 8 runs (spin-polarised, cell with vacuum): from 2.2 min (42 atoms, 20 k-points, 6 steps) to 6.2 min (140 atoms, 12 k-points, 5 steps) on 16 vCPUs (AMD EPYC), summing to 34 min.", "r²SCAN single point with band energies, 4 runs (spin-polarised): from 12 s (14 atoms, 162 k-points, bands at 1 k-point) to 8.5 min (84 atoms, 18 k-points, bands at 22 k-points, cell with vacuum) on 16 vCPUs, summing to 19 min.", "r²SCAN single point with band energies (14 atoms, 36 k-points, bands at 1 k-point, spin-polarised): 11 s on 4 vCPUs (AMD EPYC).", "HSE06 single point with band energies (14 atoms, 36 k-points, bands at 5 k-points, spin-polarised): 46 s on 16 vCPUs (AMD EPYC).", "HSE06 single point (42 atoms, 9 k-points, spin-polarised, cell with vacuum): 68 min on 16 vCPUs (AMD EPYC).", "HSE06 single point (56 atoms, 8 k-points, spin-polarised, cell with vacuum): 2.0 h on 32 vCPUs (AMD EPYC).", "r²SCAN single point, 2 runs (84 atoms, spin-polarised, cell with vacuum): 5.2 min (6 k-points) and 9.1 min (12 k-points) on 16 vCPUs (AMD EPYC).", "r²SCAN single point (140 atoms, 12 k-points, spin-polarised, cell with vacuum): 15 min on 32 vCPUs (AMD EPYC).", "r²SCAN single point with band energies (140 atoms, 12 k-points, bands at 17 k-points, spin-polarised, cell with vacuum): 24 min on 32 vCPUs (AMD EPYC).", "HSE06 single point, unfinished (84 atoms, 6 k-points, spin-polarised, cell with vacuum): 5.0 h on 32 vCPUs (AMD EPYC).", "HSE06 single point, unfinished (56 atoms, 8 k-points, spin-polarised, cell with vacuum): 5.0 h on 16 vCPUs (AMD EPYC).", "Together these used 369 vCPU-hours.", "These runs were for 4 cuts of its faces together."]}}